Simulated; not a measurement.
{"formula": "VFeRu2", "space_group": "P4/mmm", "property": "altermagnetism and spin splitting", "method": {"name": "r²SCAN", "program": "dft", "known_error": "Its classing of a given order agreed with a second analysis for all 137 antiferromagnets in our tests, so it is as sure as the calculated order and structure."}, "notes": ["The remaining notes are on the crystal's structure and ground state.", "r²SCAN can give a metal moments that are too large, or that the real one lacks, and can choose the wrong order."], "values": {"is_altermagnet": false, "largest_spin_moment_within_a_sphere_μB": 3.39}, "structure": {"cell": {"a": 2.996, "c": 5.91}, "sites": [["V", "1a", 0, 0, 0], ["Fe", "1b", 0, 0, 0.5], ["Ru", "2h", 0.5, 0.5, 0.2449]], "relaxed_in": "r²SCAN", "starting_structure": "a calculated one from the Alexandria database"}, "ground_state": {"method": "r²SCAN", "program": "dft", "energy_above_hull_meV_per_atom": 0, "magnetic_order": "antiferromagnetic"}, "notes_on_the_results": {"notes": ["In the calculated order, spins are parallel out to 4.24 Å, and opposed in all of the Fe–Fe pairs at 5.91 Å and in none at 5.99 Å. The real crystal's pattern can be another.", "It isn't an altermagnet, since a translation takes one spin's atoms to the other's, which makes the two spins' bands the same at every k-point. None of the orders that were searched is one."]}}